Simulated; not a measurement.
{"formula": "Ba4Mn3O7(BO3)", "space_group": "Amm2", "property": "infrared spectrum", "method": {"name": "r²SCAN+U (U = 1.7 eV on Mn), from the harmonic vibrations at Γ and the Born charges, with those charges from Berry phases, and with the electronic permittivity in HSE06", "program": "dft", "known_error": "In our tests of r²SCAN on 200 measured infrared and Raman lines of 41 crystals, half of the frequencies were within 1.6% and nine in ten within 7%, soft ones worst, but no intensity was compared with a measurement; none of those tests was on a magnet."}, "notes": ["In our tests HSE06's electronic permittivity was 5% below the measured one in MnO, and 7 to 25% below PBEsol+U's in four oxides.", "By symmetry, the optical modes are 7A2, seen in Raman spectra alone; and 17A1 + 10B1 + 17B2, seen in both Raman and infrared spectra.", "Only a few kinds of bond are examined in naming a mode's motion, so it may also stretch others.", "The lines are at their harmonic, transverse frequencies. Stability away from Γ wasn't calculated. Intensities are areas, averaged over directions and for a mole of the formula as it's written. A relative one has the largest as 100, and is null where symmetry forbids the line. Brackets give the direction of the field that is absorbed. Only the main shares of the kinetic energy are given.", "The remaining notes are on the crystal's structure and ground state.", "In our tests on oxides, the gap in r²SCAN with a U missed measured ones by 0.5 eV on average, and was about as often too wide as too narrow.", "r²SCAN+U can choose the wrong magnetic order, or give one to a crystal that really has none."], "values": {"infrared_active_lines": 44, "strongest_line_cm-1": 300, "its_intensity_km_per_mol": 2474, "total_intensity_km_per_mol": 18354, "highest_polar_longitudinal_frequency_cm-1": 1323, "lines": [{"frequency_cm-1": 56, "symmetry": "B2 (∥ b)", "relative_intensity": 3, "raman_active": true, "kinetic_energy": "O 84%", "motion": "turns BO₃ groups"}, {"frequency_cm-1": 86, "symmetry": "A2", "relative_intensity": null, "raman_active": true, "kinetic_energy": "Ba 88%"}, {"frequency_cm-1": 89, "symmetry": "B1 (∥ a)", "relative_intensity": 0, "raman_active": true, "kinetic_energy": "Ba 92%"}, {"frequency_cm-1": 93, "symmetry": "B2 (∥ b)", "relative_intensity": 0, "raman_active": true, "kinetic_energy": "Ba 93%"}, {"frequency_cm-1": 94, "symmetry": "A2", "relative_intensity": null, "raman_active": true, "kinetic_energy": "Ba 99%"}, {"frequency_cm-1": 99, "symmetry": "A1 (∥ c)", "relative_intensity": 0, "raman_active": true, "kinetic_energy": "Ba 91%"}, {"frequency_cm-1": 101, "symmetry": "B2 (∥ b)", "relative_intensity": 0, "raman_active": true, "kinetic_energy": "Ba 95%"}, {"frequency_cm-1": 119, "symmetry": "A1 (∥ c)", "relative_intensity": 2, "raman_active": true, "kinetic_energy": "Ba 72%, Mn 18%"}, {"frequency_cm-1": 134, "symmetry": "B2 (∥ b)", "relative_intensity": 0, "raman_active": true, "kinetic_energy": "Ba 93%"}, {"frequency_cm-1": 151, "symmetry": "A1 (∥ c)", "relative_intensity": 0, "raman_active": true, "kinetic_energy": "Ba 92%"}, {"frequency_cm-1": 154, "symmetry": "A1 (∥ c)", "relative_intensity": 10, "raman_active": true, "kinetic_energy": "O 40%, Mn 34%, Ba 22%"}, {"frequency_cm-1": 159, "symmetry": "B1 (∥ a)", "relative_intensity": 7, "raman_active": true, "kinetic_energy": "O 52%, Mn 28%, Ba 20%"}, {"frequency_cm-1": 160, "symmetry": "A1 (∥ c)", "relative_intensity": 9, "raman_active": true, "kinetic_energy": "Mn 44%, Ba 31%, O 25%"}, {"frequency_cm-1": 162, "symmetry": "B1 (∥ a)", "relative_intensity": 0, "raman_active": true, "kinetic_energy": "Mn 58%, O 32%"}, {"frequency_cm-1": 165, "symmetry": "B2 (∥ b)", "relative_intensity": 16, "raman_active": true, "kinetic_energy": "Mn 39%, Ba 36%, O 25%"}, {"frequency_cm-1": 177, "symmetry": "B1 (∥ a)", "relative_intensity": 11, "raman_active": true, "kinetic_energy": "O 68%, Ba 17%"}, {"frequency_cm-1": 179, "symmetry": "A2", "relative_intensity": null, "raman_active": true, "kinetic_energy": "O 88%", "motion": "turns BO₃ groups"}, {"frequency_cm-1": 193, "symmetry": "B1 (∥ a)", "relative_intensity": 8, "raman_active": true, "kinetic_energy": "O 69%, Mn 20%", "motion": "shifts BO₃ groups"}, {"frequency_cm-1": 202, "symmetry": "B2 (∥ b)", "relative_intensity": 16, "raman_active": true, "kinetic_energy": "O 77%"}, {"frequency_cm-1": 205, "symmetry": "A1 (∥ c)", "relative_intensity": 0, "raman_active": true, "kinetic_energy": "Mn 42%, O 37%, Ba 21%"}, {"frequency_cm-1": 221, "symmetry": "A2", "relative_intensity": null, "raman_active": true, "kinetic_energy": "Mn 84%, O 15%"}, {"frequency_cm-1": 226, "symmetry": "A1 (∥ c)", "relative_intensity": 2, "raman_active": true, "kinetic_energy": "O 92%"}, {"frequency_cm-1": 227, "symmetry": "B2 (∥ b)", "relative_intensity": 0, "raman_active": true, "kinetic_energy": "Mn 48%, O 47%"}, {"frequency_cm-1": 234, "symmetry": "A1 (∥ c)", "relative_intensity": 11, "raman_active": true, "kinetic_energy": "O 81%"}, {"frequency_cm-1": 252, "symmetry": "B2 (∥ b)", "relative_intensity": 0, "raman_active": true, "kinetic_energy": "O 95%"}, {"frequency_cm-1": 274, "symmetry": "B2 (∥ b)", "relative_intensity": 0, "raman_active": true, "kinetic_energy": "Mn 59%, O 37%"}, {"frequency_cm-1": 280, "symmetry": "A1 (∥ c)", "relative_intensity": 0, "raman_active": true, "kinetic_energy": "O 57%, Mn 42%"}, {"frequency_cm-1": 300, "symmetry": "A1 (∥ c)", "relative_intensity": 100, "raman_active": true, "kinetic_energy": "O 69%, Mn 30%", "motion": "stretches Mn–O"}, {"frequency_cm-1": 308, "symmetry": "B2 (∥ b)", "relative_intensity": 9, "raman_active": true, "kinetic_energy": "O 91%"}, {"frequency_cm-1": 321, "symmetry": "B1 (∥ a)", "relative_intensity": 68, "raman_active": true, "kinetic_energy": "O 74%, Mn 26%"}, {"frequency_cm-1": 322, "symmetry": "A1 (∥ c)", "relative_intensity": 8, "raman_active": true, "kinetic_energy": "O 62%, Mn 36%"}, {"frequency_cm-1": 328, "symmetry": "A2", "relative_intensity": null, "raman_active": true, "kinetic_energy": "O 100%"}, {"frequency_cm-1": 334, "symmetry": "A2", "relative_intensity": null, "raman_active": true, "kinetic_energy": "O 96%"}, {"frequency_cm-1": 339, "symmetry": "B2 (∥ b)", "relative_intensity": 55, "raman_active": true, "kinetic_energy": "O 72%, Mn 27%"}, {"frequency_cm-1": 360, "symmetry": "B1 (∥ a)", "relative_intensity": 42, "raman_active": true, "kinetic_energy": "O 79%, Mn 21%"}, {"frequency_cm-1": 390, "symmetry": "A1 (∥ c)", "relative_intensity": 21, "raman_active": true, "kinetic_energy": "O 89%"}, {"frequency_cm-1": 408, "symmetry": "B2 (∥ b)", "relative_intensity": 3, "raman_active": true, "kinetic_energy": "O 65%, Mn 33%"}, {"frequency_cm-1": 418, "symmetry": "B2 (∥ b)", "relative_intensity": 10, "raman_active": true, "kinetic_energy": "O 79%, Mn 20%"}, {"frequency_cm-1": 465, "symmetry": "A2", "relative_intensity": null, "raman_active": true, "kinetic_energy": "O 89%", "motion": "stretches Mn–O"}, {"frequency_cm-1": 466, "symmetry": "A1 (∥ c)", "relative_intensity": 47, "raman_active": true, "kinetic_energy": "O 98%", "motion": "stretches Mn–O"}, {"frequency_cm-1": 483, "symmetry": "B2 (∥ b)", "relative_intensity": 28, "raman_active": true, "kinetic_energy": "O 85%, Mn 15%", "motion": "stretches Mn–O"}, {"frequency_cm-1": 490, "symmetry": "B1 (∥ a)", "relative_intensity": 68, "raman_active": true, "kinetic_energy": "O 94%", "motion": "stretches Mn–O"}, {"frequency_cm-1": 520, "symmetry": "B1 (∥ a)", "relative_intensity": 53, "raman_active": true, "kinetic_energy": "O 89%", "motion": "stretches Mn–O"}, {"frequency_cm-1": 526, "symmetry": "A1 (∥ c)", "relative_intensity": 0, "raman_active": true, "kinetic_energy": "O 99%", "motion": "stretches Mn–O"}, {"frequency_cm-1": 574, "symmetry": "A1 (∥ c)", "relative_intensity": 0, "raman_active": true, "kinetic_energy": "O 88%", "motion": "bends BO₃ groups"}, {"frequency_cm-1": 585, "symmetry": "B2 (∥ b)", "relative_intensity": 0, "raman_active": true, "kinetic_energy": "O 91%", "motion": "bends BO₃ groups"}, {"frequency_cm-1": 615, "symmetry": "B2 (∥ b)", "relative_intensity": 2, "raman_active": true, "kinetic_energy": "O 96%", "motion": "stretches Mn–O"}, {"frequency_cm-1": 750, "symmetry": "B1 (∥ a)", "relative_intensity": 4, "raman_active": true, "kinetic_energy": "B 83%, O 17%", "motion": "bends BO₃ groups"}, {"frequency_cm-1": 934, "symmetry": "A1 (∥ c)", "relative_intensity": 0, "raman_active": true, "kinetic_energy": "O 100%", "motion": "stretches B–O symmetrically"}, {"frequency_cm-1": 1185, "symmetry": "A1 (∥ c)", "relative_intensity": 61, "raman_active": true, "kinetic_energy": "B 72%, O 28%", "motion": "stretches B–O antisymmetrically"}, {"frequency_cm-1": 1290, "symmetry": "B2 (∥ b)", "relative_intensity": 67, "raman_active": true, "kinetic_energy": "B 74%, O 26%", "motion": "stretches B–O antisymmetrically"}]}, "structure": {"cell": {"a": 3.853, "b": 16.743, "c": 7.832}, "sites": [["Ba", "4d", 0, 0.1256, -0.001], ["Ba", "4d", 0, 0.1287, 0.5], ["Mn", "2b", 0.5, 0, 0.7552], ["Mn", "4e", 0.5, 0.2412, 0.7494], ["B", "2b", 0.5, 0, 0.2031], ["O", "2a", 0, 0, 0.7255], ["O", "2b", 0.5, 0, 0.025], ["O", "4d", 0, 0.2474, 0.249], ["O", "4e", 0.5, 0.0729, 0.2837], ["O", "4e", 0.5, 0.1158, 0.7454], ["O", "4e", 0.5, 0.2476, 0.9998]], "relaxed_in": "r²SCAN+U (U = 1.7 eV on Mn)", "starting_structure": "a guess, made by putting other elements into another crystal's structure, and relaxing or resizing it with learned potentials"}, "ground_state": {"method": "r²SCAN+U", "program": "dft", "energy_above_hull_meV_per_atom": 9, "magnetic_order": "antiferromagnetic"}, "notes_on_the_results": {"notes": ["The Born charges, as means over directions and each element's atoms, are 2.72 for Ba, 3.88 for Mn, 2.10 for B and −2.46 for O. A line's dipole needn't follow from the mean Born charges, since their principal values run from 1.76 to 5.04 for Mn, from 0.19 to 3.21 for B and from −4.75 to −1.45 for O."]}, "run_times": {"this_property": ["r²SCAN+U finite-difference Γ-point phonons with their ground state (36 atoms, 48 k-points, spin-polarised): 46 min on 16 vCPUs (Intel Xeon).", "r²SCAN+U single point with Berry-phase polarisation, 41 runs (36 atoms, 5×5×5 k-mesh, spin-polarised): 49 s to 5.7 min each on 16 vCPUs, summing to 2.0 h.", "HSE06 single point (36 atoms, 16 k-points, spin-polarised): 15 min on 16 vCPUs (Intel Xeon).", "HSE06 DFPT permittivity and Born charges with their ground state (36 atoms, 16 k-points, further k-points of its own for the field's response, spin-polarised): 21 min on 32 vCPUs (Intel Xeon).", "Together these used 58 vCPU-hours."]}}